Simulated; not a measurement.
{"subject": "Segregation of B in place of Si, at charge -1, to the Σ5 (210)[001] symmetric tilt boundary of Si (diamond)", "series": ["Guests in place of Si at the Σ5 (210)[001] symmetric tilt boundary of Si (diamond), in which the guest or its charge changes", "B in place of Si, at charge -1, at the grain boundaries of Si (diamond), in which the boundary changes"], "method": "Plane-wave PAW r²SCAN, at a cutoff of 300 eV, with no spin–orbit coupling, zero-point energy or entropy. The periodic cell has 144 sites and one guest for every 0.99 nm² of the boundary, 10.2 Å from its images. Its size is fixed, and its second boundary is 14.6 Å away. The learned potential PET-MAD proposed forms at the boundary from 40 starts, and another from 70 more. r²SCAN relaxed 7 of those forms, mostly the likeliest to be lowest, and then 9 distortions of its lowest. The perfect crystal, in a cell of 216 sites, was searched likewise. Throughout, the perfect crystal included, the guest replaces one Si atom. It may prefer another sort of site, which isn't compared here. A guest beside a vacancy wasn't tried, and a large one may lie lower there. Relaxations ran to 0.015 eV/Å, looser than the program's default, on 5 k-points with a Gaussian smearing of 0.01 eV. Each energy is a single point, with a search for lower electronic states, extrapolated to no smearing. The other cells' meshes are about as dense. The other methods are such single points on r²SCAN's lowest structures, scaled to their own volume of Si: HSE06 (300 eV, lengths × 0.999), DD-PBE0 (300 eV, lengths × 1.0024) and PBEsol (300 eV, lengths × 0.9978). DD-PBE0 is the dielectric-dependent hybrid, with 8.5% of exact exchange, from r²SCAN's ε∞ of the crystal. The hybrids' search is the program's lighter one, without its test of stability. The cell's charge is fixed, on a uniform background. No energy or level is corrected for its images, whose effect only partly cancels between sites, and the boundary has no space charge of its own. Levels are one-electron energies, averaged over the k-points and counted from the perfect crystal's valence edge in the same method. Up to four near the gap are listed, if they lie in it or have a fifth of their weight near the guest. Neighbours are an element's atoms up to 1.25 times as far as its nearest. A segregation energy is a form's energy less that of the guest's lowest form in the perfect crystal, so a negative one means that the boundary binds it. For that, the perfect crystal's form was copied to places in the middle of a grain of the same cell and relaxed there, and their mean is the zero. The other methods take one copy, and are corrected by how far that lies from the mean in r²SCAN. Whether the guest would dissolve or precipitate isn't tested.", "known_errors": "In our tests on 11 cases in semiconductors, twice the area moved the lowest segregation energy by 0.02 eV on average (5% of the mean size, and at most 0.15 eV). Harder searches on other potentials found a form over 0.05 eV lower, in the bulk or at the boundary, in none of 20 random cases.", "lab_check": "Too few measurements could be compared to pass or fail our segregation energies in semiconductors. The mean error of r²SCAN was 0.62 eV for 3 enthalpies in polycrystalline Si (52% of their size, with all of ours too weakly bound). The median of three of our higher-energy boundaries stood for a polycrystal.", "clean_boundary": {"method": "r²SCAN", "crystal": "diamond", "sigma": 5, "disorientation_deg": 36.87, "energy_J_m2": 0.424, "excess_volume_A": 0.03, "work_of_separation_J_m2": 2.96, "roomiest_hole_radius_A": 2.53, "roomiest_hole_radius_in_the_bulk_A": 2.36, "repeat_in_coincidence_cells": 1, "found_by": "A search of 1,396 trials on interatomic potentials, ranked by the learned PET-MAD, varied the grains' slide, the boundary's number of atoms and its repeat, at the crystal's composition. r²SCAN relaxed the lowest candidates, and this is the lowest of those that ended soundly, or the simplest that ties with it."}, "gap_of_the_perfect_crystal_eV": {"r²SCAN": 0.77, "HSE06": 1.13, "DD-PBE0": 0.99, "PBEsol": 0.47}, "in_the_perfect_crystal": [{"form": "in place of Si", "r²SCAN": {"site_without_the_guest": {"neighbours": "4 Si at a mean 2.36 Å", "Voronoi_volume_A3": 20.2}, "guest_to_neighbours_A": {"Si": [2.08, 2.08, 2.08, 2.08]}, "guest_Voronoi_volume_A3": 14.9, "largest_move_of_the_host_A": 0.27, "guest_Bader_charge_e": -1.43, "levels": []}}], "in_a_grains_middle": [{"form": "in place of Si", "r²SCAN": {"site_without_the_guest": {"neighbours": "4 Si at a mean 2.35 Å", "Voronoi_volume_A3": 20.2}, "guest_to_neighbours_A": {"Si": [2.08, 2.08, 2.08, 2.08]}, "guest_Voronoi_volume_A3": 14.8, "largest_move_of_the_host_A": 0.28, "guest_Bader_charge_e": -1.45, "levels": [], "copies_from_their_mean_eV": [-0.01, -0.01, 0.0, 0.01, 0.01, 0.01]}, "HSE06": {"levels": []}}], "at_the_boundary": [{"form": "in place of Si, 2.6 Å from the plane (the tightest site)", "such_places_per_nm2": 6.04, "r²SCAN": {"site_without_the_guest": {"neighbours": "4 Si at a mean 2.34 Å", "Voronoi_volume_A3": 19.5}, "guest_to_neighbours_A": {"Si": [2.04, 2.05, 2.07, 2.09]}, "guest_Voronoi_volume_A3": 14.3, "largest_move_of_the_host_A": 0.29, "guest_Bader_charge_e": -1.67, "levels": [], "segregation_energy_eV": -0.16}, "HSE06": {"levels": []}}, {"form": "in place of Si, 1.9 Å from the plane", "such_places_per_nm2": 6.04, "r²SCAN": {"site_without_the_guest": {"neighbours": "4 Si at a mean 2.34 Å", "Voronoi_volume_A3": 20.2}, "guest_to_neighbours_A": {"Si": [2.06, 2.07, 2.07, 2.08]}, "guest_Voronoi_volume_A3": 14.8, "largest_move_of_the_host_A": 0.3, "guest_Bader_charge_e": -1.62, "levels": [], "segregation_energy_eV": -0.13}}, {"form": "in place of Si, 0.8 Å from the plane", "such_places_per_nm2": 6.04, "r²SCAN": {"site_without_the_guest": {"neighbours": "4 Si at a mean 2.35 Å", "Voronoi_volume_A3": 20.2}, "guest_to_neighbours_A": {"Si": [2.04, 2.05, 2.1, 2.12]}, "guest_Voronoi_volume_A3": 15.0, "largest_move_of_the_host_A": 0.3, "guest_Bader_charge_e": -1.53, "levels": [], "segregation_energy_eV": 0.01}}, {"form": "in place of Si, 3.6 Å from the plane", "such_places_per_nm2": 6.04, "r²SCAN": {"site_without_the_guest": {"neighbours": "4 Si at a mean 2.36 Å", "Voronoi_volume_A3": 20.3}, "guest_to_neighbours_A": {"Si": [2.08, 2.09, 2.09, 2.09]}, "guest_Voronoi_volume_A3": 15.0, "largest_move_of_the_host_A": 0.28, "guest_Bader_charge_e": -1.36, "levels": [], "segregation_energy_eV": 0.04}}, {"form": "in place of Si, on the plane", "such_places_per_nm2": 3.02, "r²SCAN": {"site_without_the_guest": {"neighbours": "4 Si at a mean 2.37 Å", "Voronoi_volume_A3": 20.4}, "guest_to_neighbours_A": {"Si": [2.06, 2.06, 2.13, 2.13]}, "guest_Voronoi_volume_A3": 15.2, "largest_move_of_the_host_A": 0.29, "guest_Bader_charge_e": -1.39, "levels": [], "segregation_energy_eV": 0.12}}, {"form": "in place of Si, 1.1 Å from the plane (the roomiest site)", "such_places_per_nm2": 6.04, "r²SCAN": {"site_without_the_guest": {"neighbours": "4 Si at a mean 2.37 Å", "Voronoi_volume_A3": 21.0}, "guest_to_neighbours_A": {"Si": [2.05, 2.06, 2.14, 2.14]}, "guest_Voronoi_volume_A3": 15.5, "largest_move_of_the_host_A": 0.3, "guest_Bader_charge_e": -1.33, "levels": [], "segregation_energy_eV": 0.16}}], "lowest_form": {"segregation_energy_eV": {"r²SCAN": -0.16, "HSE06": -0.17, "DD-PBE0": -0.16, "PBEsol": -0.14}, "agreement": "The methods agree on the sign. In r²SCAN, HSE06, DD-PBE0 and PBEsol the boundary binds the guest. They span 0.03 eV, or 18% of the largest."}, "structure": {"about": "The lowest form at the boundary, relaxed in r²SCAN, in Å, from the guest outwards. The boundary is normal to z.", "cell": [[8.166, 6.087, 0.0], [-8.166, 6.087, 0.0], [0.0, 0.0, 29.277]], "atoms": "B 0.00 0.00 0.00; Si -1.21 0.52 -1.56; Si -1.15 -0.55 1.61; Si 1.20 1.57 0.61; Si 1.23 -1.65 -0.35; Si 0.53 -0.62 3.29; Si 2.32 0.76 2.53; Si 0.02 1.19 -3.48; Si -2.68 -1.24 -2.20; Si -2.63 2.37 -1.06; Si 2.70 -1.26 -2.20; Si 0.06 -3.60 -1.05; Si 2.72 2.39 -1.03; Si 0.12 3.50 1.43; Si -2.55 -2.45 1.45; Si 2.75 -2.46 1.41; Si -3.04 0.75 2.49; Si 1.39 -0.64 -4.07; Si 1.39 3.03 -2.88; Si -1.34 -3.06 -2.88; Si -1.33 4.22 -0.37; Si 4.07 0.61 -1.79; Si -4.05 -1.89 -0.36; Si -4.10 1.82 0.70; Si 4.14 -0.62 1.80; Si -1.34 -4.30 0.70; Si 1.86 -2.50 3.65; Si -0.84 3.56 3.65; Si -0.75 0.01 5.12; Si -2.13 1.76 4.39; Si 0.02 -2.45 -4.72; Si 0.01 4.84 -2.24; Si -5.43 0.01 -0.01; Si 5.44 0.02 -0.01; Si -3.53 -2.50 3.65; Si -4.04 -0.64 -4.05; Si -1.34 1.82 -5.32; Si 3.33 1.79 4.37; Si -4.05 3.02 -2.85; Si -4.86 -0.62 3.29; Si -0.36 -5.37 2.54; Si 0.61 -4.32 4.40; Si -2.14 -1.86 5.51; Si -2.68 -0.04 -5.88; Si 2.76 -0.04 -5.89; Si -2.72 3.63 -4.71; Si 2.75 3.64 -4.71; Si -5.40 1.22 -3.56; Si 5.48 1.22 -3.56; Si 3.29 -1.86 5.49; Si 5.98 -0.65 3.31; Si 1.95 2.42 6.18; Si 4.69 0.02 5.12; Si -1.33 -1.85 -6.57; Si 0.58 4.23 5.49; Si 0.62 0.60 6.90; Si -6.72 -0.68 1.79; Si 1.38 -4.26 -5.37; Si 4.10 1.83 -5.37; Si -6.81 0.63 -1.77; Si -0.78 -3.68 6.19; Si -3.51 2.42 6.19; Si 0.01 2.43 -7.17; Si 1.97 -1.26 7.38; Si 1.37 0.57 -7.67; Si 1.40 4.24 -6.56; Si 4.12 -1.85 -6.56; Si 6.82 -0.65 -4.08; Si -6.17 0.01 5.11; Si -3.47 -1.27 7.39; Si 0.04 6.05 -5.89; Si -4.83 0.60 6.91; Si 0.05 -1.25 -8.40; Si -2.71 -3.65 -7.21; Si 2.73 -3.65 -7.21; Si 0.59 -3.06 8.03; Si -4.07 0.57 -7.67; Si -0.77 1.21 8.70; Si -2.13 3.02 8.02; Si -0.75 4.82 7.38; Si 3.31 3.02 8.02; Si 6.05 0.60 6.91; Si -2.12 -0.65 9.23; Si -1.31 3.03 -9.07; Si 1.41 -3.05 -9.10; Si 3.32 -0.65 9.23; Si -2.71 1.16 -9.46; Si 2.73 1.16 -9.47; Si 4.67 1.21 8.70; Si -5.39 -1.25 -8.39; Si 5.50 -1.25 -8.39; Si -0.75 -2.46 9.87; Si 6.82 0.57 -7.68; Si -1.34 -0.60 -10.19; Si -4.04 -3.05 -9.10; Si 0.01 -4.92 -9.47; Si 0.60 1.82 10.52; Si 1.97 3.63 9.87; Si 0.60 5.43 9.22; Si -6.22 1.21 8.70; Si 4.10 -0.60 -10.19; Si 4.70 -2.46 9.87; Si 1.95 -0.04 11.05; Si -2.62 -2.40 -10.95; Si 1.44 1.80 -11.30; Si 0.10 3.68 -10.94; Si -2.12 -4.26 10.52; Si 2.83 -2.41 -10.95; Si -3.49 -0.04 11.05; Si -4.84 1.82 10.52; Si 0.59 -1.86 11.72; Si -0.37 0.42 -12.06; Si -4.00 1.80 -11.29; Si -1.28 -4.29 -11.30; Si -6.78 -0.60 -10.19; Si -0.75 2.44 12.37; Si -2.13 4.23 11.72; Si -4.85 -1.85 11.72; Si -2.11 0.57 12.84; Si 1.98 -3.65 12.37; Si 5.08 0.42 -12.06; Si -2.18 1.80 -12.82; Si 3.34 0.57 12.84; Si 7.39 -0.04 11.04; Si 3.26 1.80 -12.82; Si -5.81 0.41 -12.06; Si 4.70 2.43 12.37; Si 1.88 -2.41 -13.17; Si 0.54 -4.29 -12.82; Si -0.79 -1.25 13.56; Si -0.84 3.68 -13.16; Si -3.56 -2.41 -13.17; Si 0.60 -0.60 -13.93; Si 0.61 -5.52 12.84; Si 4.66 -1.25 13.56; Si 0.58 3.03 14.26; Si -2.15 -3.06 14.25; Si -4.84 -0.60 -13.93; Si 1.98 1.16 14.63; Si 3.30 -3.05 14.25; Si -6.23 -1.25 13.56; Si -3.46 1.16 14.63; Si 6.05 -0.60 -13.93; Si -0.74 -4.93 14.63"}, "run_times": ["relaxations with the learned potential PET-MAD, which propose the guest's sites, 2 runs (144 to 216 atoms): 61 to 62 s each on 16 vCPUs (Intel Xeon).", "r²SCAN relaxation, 29 runs (144 to 216 atoms): 45 to 423 s each on 8 vCPUs (AMD EPYC, AMD EPYC 9755, Intel Xeon).", "drawing starts for a learned potential, 2 runs (144 to 216 atoms): 3 to 4 s each on 4 vCPUs (AMD EPYC).", "relaxations with a learned potential, and not DFT, 2 runs (144 to 216 atoms): 2 to 4 s each on one shared H100.", "r²SCAN single point, with a search for lower electronic states, in the DFT code, 15 runs (144 to 216 atoms): 190 to 696 s each on 8 vCPUs (AMD EPYC, AMD EPYC 9755, Intel Xeon).", "r²SCAN band edges of the perfect crystal (2 atoms): 3 s on 16 vCPUs (AMD EPYC).", "HSE06 stresses of the perfect crystal, for its lattice, in the DFT code (2 atoms): 7 s on 16 vCPUs (AMD EPYC).", "HSE06 single point, with a search for lower electronic states, in the DFT code, 3 runs (144 atoms): 17 to 24 s each on one H100.", "HSE06 band edges of the perfect crystal (2 atoms): 5 s on 16 vCPUs (AMD EPYC).", "r²SCAN electronic permittivity of the perfect crystal (2 atoms): 3 s on 16 vCPUs (AMD EPYC).", "DD-PBE0 stresses of the perfect crystal, for its lattice, in the DFT code (2 atoms): 12 s on 16 vCPUs (AMD EPYC).", "DD-PBE0 single point, with a search for lower electronic states, in the DFT code, 3 runs (144 atoms): 18 to 25 s each on one H100.", "DD-PBE0 band edges of the perfect crystal (2 atoms): 5 s on 16 vCPUs (AMD EPYC).", "PBEsol stresses of the perfect crystal, for its lattice, in the DFT code (2 atoms): 3 s on 16 vCPUs (AMD EPYC).", "PBEsol single point, with a search for lower electronic states, in the DFT code, 3 runs (144 atoms): 214 to 524 s each on 8 vCPUs (AMD EPYC, Intel Xeon).", "PBEsol band edges of the perfect crystal (2 atoms): 3 s on 16 vCPUs (AMD EPYC)."]}